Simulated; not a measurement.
{"formula": "AgCrTaS4", "space_group": "Imma", "property": "orbital make-up of the electronic states", "method": {"name": "r²SCAN, with Löwdin's projections of the states", "program": "our DFT code", "known_error": "In our tests on 61 crystals, our DFT code and VASP agreed within 0.05 eV on a centre and 1 point on a share nine times in ten, but another choice of orbitals often changes a share by 10 to 60% of itself, and typically moves a centre by 0.1 eV, or by 0.3 for an early metal's d and 0.7 for a metal's p."}, "notes": ["Our DFT code projects the states on free atoms' orbitals, made orthogonal by Löwdin's method, and our own script averages over energy, so counts and shares are approximate.", "A shell's centre is the mean energy of the middle 80% of its filled states, over all its element's atoms, and its marks are the means around their 10% and 90% points. Its count includes its share of the bonds, so a formally empty shell has one too.", "Energies are from the Fermi level, and states are counted down to −12 eV, or −17 for Cr 3d, Ta 5d and S 3p. A shell may have gaps between its marks, so its centre is a mean and needn't be a level. Weight in a distant band can pull a mark far out, and the centre too.", "Densities of states are of both spins, and are converged to about 5%, except beside narrow peaks and in dips. Those at the Fermi level are averaged over about 0.1 eV, so beside a steep edge they take in its tail.", "The rest of the states lies in shells that aren't named, such as most elements' outer s, or in no orbital, as between the atoms. Most metals' empty p shells aren't projected on, so their neighbours' counts and shares take in part of that weight.", "These states are calculated without spin–orbit coupling, which would split Ta 5d.", "The remaining notes are on the crystal's structure and ground state.", "Without a U, r²SCAN can turn an insulating sulfide or selenide with moments into a metal, as r²SCAN did GaV₄S₈ in our tests, though most such metals had no gap in HSE06 either.", "r²SCAN can give a metal moments that are too large, or that the real one lacks, and can choose the wrong order."], "values": {"filled_shells": {"Ag 4d": {"electrons_per_atom": 9.7, "centre_eV": -4.46, "lower_mark_eV": -6.0, "upper_mark_eV": -2.5}, "Cr 3d": {"electrons_per_atom": 4.7, "centre_eV": -3.0, "lower_mark_eV": -6.0, "upper_mark_eV": -1.5}, "Ta 5d": {"electrons_per_atom": 3.6, "centre_eV": null, "lower_mark_eV": null, "upper_mark_eV": -0.3}, "S 3p": {"electrons_per_atom": 4.7, "centre_eV": -4.32, "lower_mark_eV": -6.4, "upper_mark_eV": -2.0}}, "states_at_the_fermi_level_per_eV_per_atom": 0.36, "mean_states_per_eV_per_atom_in_ranges_from_the_fermi_level": {"−1.5 to 0 eV": 0.21, "−0.3 to 0 eV": 0.34, "0 to 0.3 eV": 0.4, "0 to 1.5 eV": 0.54}, "shares_at_the_fermi_level_percent": {"Ta 5d": 55, "Cr 3d": 18, "S 3p": 16, "Ag 4d": 1, "the rest": 9}, "states_at_the_fermi_level_per_eV_per_atom_of_its_element": {"Ag 4d": 0.034, "Cr 3d": 0.46, "Ta 5d": 1.39, "S 3p": 0.099}}, "structure": {"cell": {"a": 7.084, "b": 7.443, "c": 10.447}, "sites": [["Ag", "4e", 0, 0.25, 0.6274], ["Cr", "4a", 0, 0, 0], ["Ta", "4c", 0.25, 0.25, 0.25], ["S", "8h", 0, 0.0174, 0.235], ["S", "8i", 0.225, 0.25, 0.0154]], "relaxed_in": "r²SCAN", "starting_structure": "a calculated one from the Alexandria database"}, "ground_state": {"method": "r²SCAN", "program": "our DFT code", "energy_above_hull_meV_per_atom": 69, "magnetic_order": "ferromagnetic"}, "notes_on_the_results": {"notes": ["Part of Ta 5d lies far down, among the s bands, which pull its lower mark down to −10.8 eV, and can pull its centre too, which comes out at −4.31 eV, so neither is given as a value.", "Within 1.5 eV of the Fermi level the density of states, per eV and atom and averaged over about 0.1 eV, is highest (0.72) at +1.30 eV. Within 1.5 eV of the Fermi level it is lowest (0.010) at −0.80 eV."]}, "run_times": {"this_property": ["Our DFT code, r²SCAN single point with density of states (14 atoms, 7×7×7 k-mesh, 13×13×13 k-mesh for the density of states, spin-polarised): 1.7 min on 16 vCPUs (AMD EPYC)."]}}